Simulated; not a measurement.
{"formula": "Ca2IrCu2", "space_group": "C2/c", "property": "plasma frequency and Fermi velocity", "method": {"name": "r²SCAN", "program": "The DFT code and BoltzTraP2 26.3.1", "known_error": "In our tests on 28 metals, its plasma frequencies missed the measured ones by 13% in the median and were mostly too high, most of all in the magnets Fe and FeSn, at 1.7 and 2.6 times the measured."}, "notes": ["BoltzTraP2 interpolated the bands from 2288 irreducible k-points. The sums over the Fermi surface are at 300 K, without spin–orbit coupling. The plasma frequency is Drude's, unscreened. All electrons are taken to have one mean free path λ, which isn't calculated. Correlations that make electrons heavier are left out."], "values": {"plasma_frequency_eV": 3.23, "rms_fermi_velocity_1e5_m_per_s": 4.4, "resistivity_times_mean_free_path_1e-16_ohm_m2": 22.2, "lowest_plasma_frequency_eV": 2.86, "highest_plasma_frequency_eV": 3.81, "resistivity_times_mean_free_path_along_best_axis_1e-16_ohm_m2": 16.6, "resistivity_times_mean_free_path_along_worst_axis_1e-16_ohm_m2": 28.5}, "structure": {"cell": {"a": 8.879, "b": 5.412, "c": 8.205, "beta": 102.08}, "sites": [["Ca", "8f", 0.1524, 0.1257, 0.1572], ["Ir", "4e", 0, 0.6312, 0.25], ["Cu", "8f", 0.1264, 0.3747, 0.5019]], "relaxed_in": "r²SCAN", "starting_structure": "a calculated one from the Alexandria database"}, "ground_state": {"method": "r²SCAN", "program": "dft", "energy_above_hull_meV_per_atom": 66, "magnetic_order": "none"}, "notes_on_the_results": {"notes": ["The plasma frequency is 3.81 eV at 11° from c, 2.93 at 11° from the normal to the bc plane and 2.86 along b, with a root mean square of 3.23. On their own k-mesh, these sums have 0.40 states per eV and atom at the Fermi level.", "The resistivity times λ is 16.6 × 10⁻¹⁶ Ω m² at 10° from c, 25.2 along b and 28.5 at 10° from the normal to the bc plane, with a harmonic mean of 22.2."]}, "run_times": {"this_property": ["r²SCAN single point with band energies, 9 runs (10 atoms, 256 k-points): from 10 s (bands at 115 k-points) to 41 s (bands at 320 k-points) on 16 vCPUs, summing to 3.1 min.", "BoltzTraP2, band interpolation and Boltzmann transport, 4 runs (10 atoms): from 2 s (4 bands, 115 irreducible k-points) to 33 s (5 bands, 2,288 irreducible k-points) on 4 vCPUs (AMD EPYC), summing to 45 s.", "Together these used 53 vCPU-minutes."]}}